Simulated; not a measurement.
{"formula": "LuPd3", "space_group": "Pm-3m", "property": "relaxed structure and ground state", "method": {"name": "BLYP", "program": "dft", "in_general": "The crystal is relaxed with density functional theory in a plane-wave PAW code, using BLYP, a GGA functional, with spin. DFT starts from a learned potential's guess (PET-MAD or PET-OMat) where that lies near the starting structure, and from the starting structure too where the guess goes far. A few collinear magnetic orders are tried wherever a moment survives, and the relaxation keeps the starting symmetry unless such an order lowers it. All this is at 0 K, for perfectly ordered crystals, without zero-point energy, spin–orbit coupling, a Hubbard U or long-range dispersion forces."}, "values": {"volume_Å3_per_atom": 18.06, "density_g_per_cm3": 11.36, "formation_energy_eV_per_atom": -0.917, "band_gap_eV": 0.0, "magnetic_order": "none"}, "structure": {"cell": {"a": 4.164}, "sites": [["Lu", "1a", 0, 0, 0], ["Pd", "3c", 0, 0.5, 0.5]], "relaxed_in": "BLYP", "starting_structure": "a measured one from the Crystallography Open Database", "before_relaxation": {"space_group": "Pm-3m", "cell": {"a": 4.029}, "sites": [["Lu", "1a", 0, 0, 0], ["Pd", "3c", 0, 0.5, 0.5]]}}, "measured": ["Measured at an unlisted temperature: a = 4.029 Å (Erdmann and Keller, Journal of Solid State Chemistry 7, 40, 1973; COD 1523562). The relaxed volume is 10.4% larger."], "notes_on_the_results": {"notes": ["Relaxed LuPd₃: space group Pm-3m, 4 atoms in the primitive cell, 18.06 Å³ per atom, 11.36 g/cm³", "Neighbours: Lu has 12 Pd at 2.94 Å [cuboctahedron]. Pd has 4 Lu at 2.94 Å and 8 Pd at 2.94 Å [cuboctahedron].", "Formation energy: −0.917 eV per atom, from hcp Lu (space group P6_3/mmc) and fcc Pd (space group Fm-3m, ferromagnetic in BLYP, unlike the real metal).", "Magnetism: no moments. No lower state came from starting with parallel spins.", "Band gap (BLYP): none, so it is a metal. The density of states at the Fermi level, averaged over about 0.1 eV, is 0.48 per eV per atom."]}, "run_times": {"this_calculation": ["BLYP single point, 4 runs (4 atoms): from 3 s (128 k-points, spin-polarised) to 4 s (500 k-points, spin-polarised, light settings) on 4 vCPUs (AMD EPYC), summing to 13 s.", "BLYP relaxation, 2 runs (4 atoms): 4 s (9×9×9 k-mesh, 5 steps) and 7 s (2,916 k-points, 4 steps) on 4 vCPUs (AMD EPYC).", "BLYP single point with band energies (4 atoms, 686 k-points, bands at 118 k-points): 5 s on 4 vCPUs (AMD EPYC).", "Together these used 1.9 vCPU-minutes."]}}